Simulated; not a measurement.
{"formula": "BaGe2", "space_group": "Pnma", "property": "point defect", "of": {"defect": "P on Ge's site", "site": ["Ge", "4c", 0.1955, 0.25, 0.4608]}, "method": {"name": "r²SCAN supercell at one k-point, searched from several starting structures in PBEsol, corrected for its size, and set against HSE06's band edges", "program": "VASP 6.6.1, with our DFT code for the band edges and the permittivity, and pydefect 0.10.1 for the correction", "known_error": "Twenty donors' levels were 0.15 eV from measured ones on average, but the seven deeper than 0.1 eV were 0.4 off and the worst 1.4; formation energies were 0.5 eV off for Schottky and Frenkel pairs, nearly all in halides, and a like calculation of neutral oxygen vacancies was 0.8 eV off."}, "caution": "Some of these results are doubtful; see the notes after them.", "structure": {"cell": {"a": 9.181, "b": 6.844, "c": 11.704}, "sites": [["Ba", "4c", 0.0137, 0.25, 0.1918], ["Ba", "4c", 0.3457, 0.25, 0.9057], ["Ge", "4c", 0.1955, 0.25, 0.4608], ["Ge", "4c", 0.422, 0.25, 0.5908], ["Ge", "8d", 0.1933, 0.0647, 0.6482]], "relaxed_in": "r²SCAN", "starting_structure": "a calculated one from the Materials Project"}, "values": {"host_band_gap_eV": 0.99, "stable_charges": [1, -1], "further_charges_may_be_stable": true, "transition_levels": [{"charges": "+1/-1", "above_valence_band_eV": 0.9, "below_conduction_band_eV": 0.09}], "formation_energy_with_fermi_level_at_valence_band_top_eV": {"+1": -0.11, "-1": 1.7}, "formation_energy_with_fermi_level_in_mid_gap_eV": 0.39, "growth_for_these_energies": {"favours_the_defect": "most", "chemical_potentials_from_elements_at_0_K_eV": {"P": -0.74, "Ge": 0.0}, "in_equilibrium_with": ["elemental Ge", "solid Ba₂GeP₂ from the Materials Project"]}}, "ground_state": {"method": "r²SCAN", "program": "our DFT code", "energy_above_hull_meV_per_atom": 0, "magnetic_order": "none"}, "notes_on_the_results": {"notes": ["Charges from +1 to −1 were calculated, in a supercell of 48 atoms whose images lie 11.5 Å apart. There, at one mean-value k-point, away from Γ, VASP relaxed 13 defect structures with PBEsol, and then, with r²SCAN, the best at each charge that the defect held. A relaxation stops, often at its first step in the second functional, once it is predicted to gain under 4 meV more in the first or 8 meV in the second, and that gain is counted. One that runs out of steps may have up to 50 meV left. The size correction (after Kumagai and Oba) uses a static permittivity of 18.2 to 19.6 by axis. Of three sites it is on the one that is lowest at a charge of +1, by 0.10 and 0.11 eV in PBEsol. Its other charges were started only there, and on another site its levels may differ.", "Aligned by the mean electrostatic potential, HSE06's valence-band top lies 0.11 eV below r²SCAN's, and its conduction-band bottom 0.08 eV above r²SCAN's, whose gap is 0.80 eV with the supercell's settings. Unless it is said below, a deep level stays put while those edges move, so its depth changes by that edge's shift.", "The level (+1/−1) takes more than one electron at once, but there the charge 0 lies 0.07 eV higher by a hydrogen-like estimate, so near that a negative U isn't shown.", "At a charge of +1, it has 3 Ge at 2.40 to 2.47 Å, where Ge had 3 Ge at 2.53 to 2.58 Å. At a charge of −1, it has 2 Ge at 2.43 to 2.48 Å, where Ge had 3 Ge at 2.53 to 2.58 Å (of which 1 Ge is now 3.22 Å away), and lies 0.3 Å off the site.", "With the Fermi level less than 0.11 eV above the valence-band top its energy is below zero, so it would form until it had pushed the Fermi level back.", "The level (+1/−1) lies so near the conduction-band bottom that the charge −1 may not be stable. Only the nearest neighbours are listed, so longer bonds may be left out.", "The remaining notes are on the crystal's structure and ground state.", "At its size, the gap in r²SCAN is typically 20 to 40% too narrow, by our tests, and can be under half the real one."]}, "run_times": {"this_property": ["Our DFT code, r²SCAN single point (24 atoms, 18 k-points): 90 s on 4 vCPUs (AMD EPYC 7R43).", "Our DFT code, HSE06 single point with band energies (24 atoms, 18 k-points, bands at 3 k-points): 4.5 min on 32 vCPUs (AMD EPYC).", "Our DFT code, r²SCAN single point with band energies (24 atoms, 32 k-points, bands at 4 k-points): 45 s on 4 vCPUs (Intel Xeon 6975P-C).", "Our DFT code, r²SCAN DFPT Γ-point phonons, permittivity and Born charges with their ground state (24 atoms, 36 k-points, further k-points of its own for the field's response): 10 min on 16 vCPUs (AMD EPYC).", "pydefect, finite-size charge corrections, 12 runs: 2 s each on 4 vCPUs (AMD EPYC), summing to 24 s.", "Its runs, timed or not, include those on the perfect crystal, and any on an element, but not those behind its hull of competing phases."]}}